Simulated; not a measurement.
{"formula": "AcFeTh2N5", "space_group": "I4/mcm", "property": "magnetic ground state among collinear orders", "method": {"name": "r²SCAN", "program": "dft", "known_error": "On metals of V to Ni other than oxides and halides in our tests, it told rightly whether a magnet has a net moment or is an antiferromagnet in 82 of 96, made strong magnets' net moments 14% too large on average, and gave moments to 13 of 22 that have no magnetic order."}, "notes": ["The moments are spins alone, and a site's is that within a sphere whose radius is about 0.4 of its atom's shortest bond.", "A label such as N2 counts that element's sites, in the structure's order.", "The values with spin–orbit coupling rest on a further run, with no atom moved and the spins started along c. All the others leave it out.", "Plain r²SCAN's moments in the antiferromagnetic metals that we tested were about right where the measured ones are large, but 1 to 2 μB too high where those are about 2 μB or less. Plain r²SCAN also gives moments, small or large, to many metals that have no magnetic order."], "caution": "Some of these results are doubtful; see the notes after them.", "values": {"magnetic_order": "antiferromagnetic", "kind_of_order_is_decided_in_this_method": true, "net_moment_μB_per_formula_unit": 0.0, "site_moments_μB": {"Fe": [2.6, -2.6], "N2": [0.12, -0.12, 0.05, -0.05]}, "with_spin_orbit": {"sizes_of_spin_moments_μB": {"Fe": 2.6}}, "without_it_on_the_same_k_points": {"sizes_of_spin_moments_μB": {"Fe": 2.6}}, "list_of_orders": [{"order": "the ground state's order (spins opposed in all of the Fe–Fe pairs at 4.84 Å and all at 5.70 Å)", "energy_meV_per_magnetic_atom": -16.8}, {"order": "spins opposed in half of the Fe–Fe pairs at 4.84 Å and all at 5.70 Å", "energy_meV_per_magnetic_atom": -16.3}, {"order": "spins opposed in half of the Fe–Fe pairs at 4.84 Å and none at 5.70 Å", "energy_meV_per_magnetic_atom": -6.7}, {"order": "spins opposed in half of the Fe–Fe pairs at 4.84 Å and half at 5.70 Å", "energy_meV_per_magnetic_atom": -5.7}, {"order": "parallel spins", "energy_meV_per_magnetic_atom": 0}]}, "structure": {"cell": {"a": 6.869, "c": 11.387}, "sites": [["Fe", "4b", 0, 0.5, 0.25], ["Ac", "4a", 0, 0, 0.25], ["Th", "8h", 0.1768, 0.6768, 0], ["N", "4c", 0, 0, 0], ["N", "16l", 0.1411, 0.6411, 0.3598]], "relaxed_in": "r²SCAN", "starting_structure": "a calculated one from the Alexandria database"}, "ground_state": {"method": "r²SCAN", "program": "dft", "energy_above_hull_meV_per_atom": 35}, "notes_on_the_results": {"notes": ["By their coarse meshes of k-points, the list's energies can be several meV off.", "Spins are opposed in all of the Fe–Fe pairs at 4.86 Å and in all at 5.69 Å. The spins form alternating (101) layers, 2.9 Å apart.", "This is the lowest state found from ten collinear starts. The list's distances and energies, per Fe, are from rougher runs with fewer k-points, on the structure relaxed from parallel spins. With the two compared states relaxed and with the full k-points, this state lies 44 meV per Fe below parallel spins. The list leaves out further states, from −5.4 up.", "This order would keep the crystal's symmetry, but gains by a distortion that changes it, to which another order led.", "A distortion to a lower symmetry strains the crystal by up to 1.2% and shifts atoms by up to 0.03 Å, which is averaged out in the structure that is given. Before that averaging, Fe has 4 N (2 at 1.82 and 2 at 1.89 Å)."]}}